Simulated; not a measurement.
{"formula": "ScAu2Zn3", "space_group": "P6/mmm", "property": "relaxed structure and formation energy", "method": {"name": "r²SCAN", "program": "our DFT code", "known_error": "On alloys and other crystals with few anions or none in our tests, it missed measured formation enthalpies by 0.05 eV per atom and volumes by 1.5% on average. Its competing phases and elements may have used any of our builds. Put on one zero, their energies agreed within 0.13 meV per atom in nine of ten, but about one magnetic run in fifty ended in another state."}, "notes": ["A learned potential took the relaxation's first steps, and DFT finished it. No distortion of lower symmetry was looked for, except any that an order of spins or orbitals brings, so the crystal may be unstable against one.", "The values with spin–orbit coupling rest on a further run, with no atom moved. All the others leave it out. In our tests on six compounds, our DFT code and VASP differed by 0.01 eV per atom on average in the coupling's effect on the formation energy.", "The hull is built from a list of measured and predicted phases of these elements, in the same method. Most of those were relaxed by a learned potential and then loosely by DFT, which in a few left the potential's cell as it was.", "In our tests the cohesive energies of 22 transition metals missed by 0.4 eV per atom on average, and a compound carries its elements' errors in proportion.", "The states at the Fermi level are averaged over about 0.1 eV.", "The formation energy is relative to hcp Sc (ferromagnetic in r²SCAN, unlike the real metal; the moments lower that metal by about 40 meV per Sc atom), fcc Au and hcp Zn.", "Our list of phases has no other structure of this formula, so none was compared."], "structure": {"cell": {"a": 5.126, "c": 4.457}, "sites": [["Sc", "1a", 0, 0, 0], ["Au", "2c", "1/3", "2/3", 0], ["Zn", "3g", 0.5, 0, 0.5]], "relaxed_in": "r²SCAN", "before_relaxation": {"source": "a calculated one from the Alexandria database", "space_group": "P6/mmm", "cell": {"a": 5.176, "c": 4.525}, "sites": [["Sc", "1a", 0, 0, 0], ["Au", "2c", "1/3", "2/3", 0], ["Zn", "3g", 0.5, 0, 0.5]]}}, "values": {"formation_energy_eV_per_atom": -0.44, "energy_above_hull_meV_per_atom": 25, "cohesive_energy_eV_per_atom": 2.99, "band_gap_eV": 0.0, "states_at_fermi_level_per_eV_per_atom": 0.31, "unenhanced_sommerfeld_coefficient_mJ_per_K2_per_mol_of_atoms": 0.72, "density_g_per_cm3": 10.4, "volume_Å3_per_atom": 16.9, "magnetic_order": "none", "formation_energy_with_spin_orbit_eV_per_atom": -0.46, "band_gap_with_spin_orbit_eV": 0.0, "states_at_fermi_level_with_spin_orbit_per_eV_per_atom": 0.29, "dimensions_of_bonding": 3, "is_polar": false, "nearest_neighbours_Å": {"Zn–Zn": 2.56, "Au–Zn": 2.67, "Sc–Au": 2.96}, "neighbours": {"Sc": "6 Au at 2.96 Å and 12 Zn at 3.40 Å", "Au": "6 Zn at 2.67 Å, 3 Sc at 2.96 Å and 3 Au at 2.96 Å", "Zn": "4 Zn at 2.56 Å, 4 Au at 2.67 Å and 4 Sc at 3.40 Å [distorted icosahedron]"}, "lowest_mixture_of_other_formulas": [{"formula": "ScAu2", "space_group": "I4/mmm", "share_of_atoms": 0.397, "formation_energy_eV_per_atom": -0.874, "structure_is_from": "the Materials Project"}, {"formula": "Sc2Zn17", "space_group": "R-3m", "share_of_atoms": 0.328, "formation_energy_eV_per_atom": -0.212, "structure_is_by_analogy": true}, {"formula": "AuZn3", "space_group": "Pm-3n", "share_of_atoms": 0.276, "formation_energy_eV_per_atom": -0.18, "structure_is_from": "the Materials Project"}], "energy_above_that_mixture_meV_per_atom": 25}, "notes_on_the_results": {"notes": ["No lower state came from starting with parallel or opposed spins."]}, "run_times": {"relaxation_and_ground_state": ["The learned potential PET-MAD, first guess at the structure, which DFT may not use (6 atoms): 15 s on 4 vCPUs (AMD EPYC).", "Our DFT code, r²SCAN single point, 10 runs: from 7 s (6 atoms, 392 k-points, light settings) to 35 s (12 atoms, 192 k-points, spin-polarised, light settings) on 4 vCPUs (AMD EPYC), summing to 2.4 min.", "Our DFT code, r²SCAN relaxation (6 atoms, 576 k-points, 5 steps): 14 s on 4 vCPUs (AMD EPYC).", "Our DFT code, r²SCAN single point with band energies (6 atoms, 576 k-points, bands at 192 k-points): 14 s on 4 vCPUs (AMD EPYC).", "Our DFT code, r²SCAN single point with density of states (6 atoms, 252 k-points, 2,016-point k-mesh for the density of states): 10 s on 4 vCPUs (AMD EPYC).", "Our DFT code, r²SCAN+SOC single point with density of states (6 atoms, 252 k-points, 2,016-point k-mesh for the density of states): 13 s on 16 vCPUs (AMD EPYC).", "Together these used 16 vCPU-minutes."]}}